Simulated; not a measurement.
{"formula": "SrZrSi2O7", "space_group": "C2", "property": "lattice thermal conductivity", "of": {"temperature_K": 600}, "method": {"name": "the phonons' Boltzmann equation with three-phonon, four-phonon and isotope scattering, and wave-like tunnelling between branches, on forces from r²SCAN", "program": "The DFT code, phono3py 4.13 and FourPhonon 1.3, with our own scripts for the force constants", "known_error": "In our test of r²SCAN near 300 K on 7 crystals with such strongly damped phonons, it was typically a factor of 1.4 from the measured value, and mostly too low."}, "notes": ["The crystal is taken as perfectly ordered, and any mixing of its elements on one kind of site, as in a solid solution, would usually lower the conductivity, and greatly if their masses differ widely.", "The conductivity is a mean over directions, for the perfect lattice as it is at 0 K, whether or not that survives to this temperature.", "The force constants were fitted to the forces in 142 randomly displaced supercells, with Born charges found by perturbation theory with r²SCAN.", "The strongest bonds set the cubic forces' share, which says little of a loosely held atom.", "The carriers' medians are weighted by the heat that each mode carries, and that of the free path needn't be the product of the other two. These medians follow whichever modes still carry the heat, so more scattering can raise them.", "Branches are counted from the lowest at each wavevector.", "The phonons' mesh has 770 wavevectors, and a listed mode's share of the heat is that of all its equivalent wavevectors together. The modes nearest Γ also stand for the longer waves that the mesh misses, so their shares, and those of the lowest frequencies, depend on the mesh. The four-phonon rates are sampled at random, so the lifetime and share of a mode that is scattered mostly that way can be far off.", "Tunnelling between branches is in the conductivity, and is left out of the shares of the heat and of the medians.", "Wavevectors q are in the reciprocal axes of the conventional cell. After ≡ comes the shortest equivalent one.", "The remaining notes are on the crystal's structure and ground state.", "The gap in r²SCAN is typically 20 to 30% too narrow, by our tests."], "caution": "Some of these results are doubtful; see the notes after them.", "structure": {"cell": {"a": 7.035, "b": 8.757, "c": 4.685, "beta": 100.1}, "sites": [["Sr", "2a", 0, 0, 0], ["Zr", "2a", 0, 0.5996, 0], ["Si", "4c", 0.2095, 0.2761, 0.4257], ["O", "2b", 0, 0.2129, 0.5], ["O", "4c", 0.1364, 0.7808, 0.277], ["O", "4c", 0.1757, 0.4363, 0.2463], ["O", "4c", 0.223, 0.644, 0.7803]], "relaxed_in": "r²SCAN", "starting_structure": "a calculated one from the Alexandria database"}, "values": {"conductivity_W_per_m_K": 2.0, "conductivity_by_axis_W_per_m_K": {"a": 2.2, "b": 1.5, "c": 2.1}, "principal_conductivities_W_per_m_K": [1.5, 2.0, 2.4], "isotopically_pure_conductivity_W_per_m_K": 2.0, "conductivity_in_100_nm_grains_W_per_m_K": 1.9, "conductivity_by_axis_within_one_100_nm_grain_W_per_m_K": {"a": 2.1, "b": 1.4, "c": 2.0}, "frequency_below_which_heat_is_carried_in_100_nm_grains_cm-1": {"50%": 112, "90%": 476}, "percent_of_heat_by_the_lowest_three_branches_in_100_nm_grains": 46, "lattice_thermal_diffusivity_mm2_per_s": 0.69, "isochoric_heat_capacity_MJ_per_m3_K": 2.83, "heat_carriers": {"median_free_path_nm": 2.7, "median_speed_km_per_s": 2.9, "median_lifetime_ps": 0.93, "percent_of_heat_capacity_that_carries_half_the_heat": 2.8}, "frequency_below_which_heat_is_carried_cm-1": {"50%": 108, "90%": 468}, "percent_of_heat_by_frequency_cm-1": {"0 to 100": 44, "100 to 200": 28, "200 to 300": 8, "300 to 400": 7, "400 to 500": 6, "500 to 600": 4, "over 600": 4}, "percent_of_heat_by_branch": {"1": 13, "2": 23, "3": 12, "4": 13, "5": 2, "6": 3, "7 to 33": 33}, "modes_that_carry_the_most_heat": [{"branch": 1, "at": "q = (1/7, 0, 0)", "equivalent_wavevectors": 2, "frequency_cm-1": 27, "speed_km_per_s": 4.4, "lifetime_ps": 12, "percent_of_heat": 2.2}, {"branch": 4, "at": "q = (1/7, 1/5, 0)", "equivalent_wavevectors": 4, "frequency_cm-1": 78, "speed_km_per_s": 6.5, "lifetime_ps": 2.4, "percent_of_heat": 1.7}, {"branch": 1, "at": "q = (0, 1/5, 1/11)", "equivalent_wavevectors": 4, "frequency_cm-1": 31, "speed_km_per_s": 3.0, "lifetime_ps": 10, "percent_of_heat": 1.5}, {"branch": 1, "at": "q = (1/7, 1/5, 0)", "equivalent_wavevectors": 4, "frequency_cm-1": 34, "speed_km_per_s": 3.4, "lifetime_ps": 6.5, "percent_of_heat": 1.3}, {"branch": 1, "at": "q = (0, 1/5, 0)", "equivalent_wavevectors": 2, "frequency_cm-1": 23, "speed_km_per_s": 3.0, "lifetime_ps": 12, "percent_of_heat": 1.2}, {"branch": 2, "at": "q = (0, 0, 1/11)", "equivalent_wavevectors": 2, "frequency_cm-1": 30, "speed_km_per_s": 4.7, "lifetime_ps": 6.0, "percent_of_heat": 1.2}, {"branch": 4, "at": "q = (0, 1/5, 1/11)", "equivalent_wavevectors": 4, "frequency_cm-1": 81, "speed_km_per_s": 6.3, "lifetime_ps": 1.7, "percent_of_heat": 1.2}, {"branch": 4, "at": "q = (1/7, 1/5, 1/11)", "equivalent_wavevectors": 4, "frequency_cm-1": 104, "speed_km_per_s": 6.4, "lifetime_ps": 1.9, "percent_of_heat": 1.1}], "heat_capacity_weighted_anharmonic_linewidth_percent_of_frequency": 4.3, "cubic_forces_at_classical_thermal_displacements_percent_of_harmonic": 19, "four_phonon_percent_of_heat_carrying_phonons_scattering": 22, "tunnelling_percent_of_conductivity": 28}, "ground_state": {"method": "r²SCAN", "program": "dft", "energy_above_hull_meV_per_atom": 30, "magnetic_order": "none"}, "notes_on_the_results": {"notes": ["The direction of the lowest principal value lies along b.", "The conductivity would be 34% higher without four-phonon scattering, and unchanged in the relaxation-time approximation.", "Our own correction for the longest sound waves, which phono3py's mesh samples poorly, gives 6% of the conductivity.", "The grains' walls are taken to scatter every phonon. The conductivity in grains includes 0.55 W/(m K) of tunnelling, which was calculated again with the walls' scattering added to the modes' widths. The values by axis within one grain include tunnelling.", "Tunnelling isn't calculated again for the mean values without four-phonon scattering and with one isotope of each element, but is held at 0.54 W/(m K).", "By the fitted force constants, the lowest optical mode at Γ is 56 cm⁻¹, moving the atoms mostly along c, with 68% of its kinetic energy on Sr, 15% on Zr and 13% on O; and the lowest mode of the waves that double the cell, at the zone-boundary point q = (1, 0, 0) ≡ (0, 1, 0), is 51 cm⁻¹, with 87% of its kinetic energy on Sr. A mode can be low because its atoms are heavy, so these shares needn't show which atom is held most loosely.", "At 600 K its phonons are strongly damped. Heat then also shifts their frequencies, which is left out, and can change the value by a third or more.", "A separate calculation of its harmonic spectrum, by frozen waves, found no imaginary mode at its own wavevectors.", "The remaining notes are on the crystal's structure and ground state.", "Another structure of this formula, a measured one (COD 2009819) in space group P2_1/c, lies 21 meV per atom below the crystal."]}, "run_times": {"this_property": ["Drawing of randomly displaced supercells: 1 s on 4 vCPUs (Intel Xeon).", "r²SCAN single point, 98 runs: from 9 s (44 atoms, 4 k-points) to 25 s (55 atoms, 6 k-points) on 4 vCPUs, summing to 27 min.", "r²SCAN single point, 48 runs: from 6 s (55 atoms, 2×2×2 k-mesh) to 18 s (55 atoms, 12 k-points) on 16 vCPUs (Intel Xeon), summing to 8.4 min.", "r²SCAN DFPT permittivity and Born charges with their ground state (11 atoms, 75 k-points, further k-points of its own for the field's response): 10 s on 16 vCPUs (Intel Xeon).", "phono3py and FourPhonon, phonon Boltzmann transport with three-phonon scattering and randomly sampled four-phonon processes, after a fit of force constants to given forces (11 atoms, 770 three-phonon q-points): 6.6 min on 16 vCPUs (Intel Xeon).", "Together these used 5.9 vCPU-hours."]}}